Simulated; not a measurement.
{"formula": "Gd(SO4)(OH)", "space_group": "P2_1/c", "property": "electric field gradients and quadrupole couplings", "method": {"name": "r²SCAN", "program": "dft", "known_error": "In our tests on 74 crystals, none a known magnet or with a U, 83 quadrupole couplings lay typically 10% from the measured ones, but small ones can be far off, and in four salts with nearly degenerate d orbitals Fe's Mössbauer splittings were mostly 1.6 to 3 times too large."}, "notes": ["The gradients are for atoms at rest. Vzz is the tensor's principal value of largest size. A coupling is the size of eQVzz/h, for the isotope's tabulated quadrupole moment Q (Stone, IAEA, INDC(NDS)-0833, 2021). A site's number counts its element's sites in the structure's order.", "Spin–orbit coupling is left out, which can move the gradients at and beside Gd. In our tests it moved some heavy elements' by next to nothing, and Bi's in Bi₂Se₃ by over half.", "The gradient at Gd is less sure than the known error says: in our tests on three metals, Gd's was 0.4 to 1.6 times the measured one.", "The gradients are those of the magnetic state, whose order, uneven filling of the orbitals or slight distortion can give a site a gradient or an asymmetry that the structure's symmetry forbids. Where it makes a site's atoms differ, the largest is given. An NQR line leaves out the hyperfine field of that order, which would split it.", "Our tests had no ²H. Where water or a CH₃, NH₃ or NH₄ group turns, a measured coupling is an average, and can be far smaller.", "The remaining notes are on the crystal's structure and ground state.", "The gap in r²SCAN is typically 20 to 30% too narrow, by our tests.", "r²SCAN can choose the wrong magnetic order, or give one to a crystal that really has none."], "caution": "Some of these results are doubtful; see the notes after them.", "structure": {"cell": {"a": 4.413, "b": 12.254, "c": 6.953, "beta": 111.02}, "sites": [["Gd", "4e", 0.1639, 0.0618, 0.3014], ["H", "4e", 0.2128, 0.6541, -0.0206], ["S", "4e", 0.4119, 0.1475, 0.8917], ["O", "4e", 0.1982, 0.0687, 0.9511], ["O", "4e", 0.2353, 0.2503, 0.8268], ["O", "4e", 0.235, 0.5826, 0.0432], ["O", "4e", 0.2917, 0.6661, 0.431], ["O", "4e", 0.4808, 0.0991, 0.7176]], "relaxed_in": "r²SCAN", "starting_structure": "a measured one from the Crystallography Open Database"}, "values": {"sites": {"Gd": {"Vzz_1e21_V_per_m2": 9.73, "asymmetry": 0.83, "isotope": "155Gd", "quadrupole_coupling_size_MHz": 299, "highest_NQR_line_MHz": 166}, "H": {"Vzz_1e21_V_per_m2": 4.05, "asymmetry": 0.02, "isotope": "2H", "quadrupole_coupling_size_MHz": 0.28, "highest_NQR_line_MHz": 0.211}, "S": {"Vzz_1e21_V_per_m2": 1.66, "asymmetry": 0.47, "isotope": "33S", "quadrupole_coupling_size_MHz": 2.78, "highest_NQR_line_MHz": 1.44}, "O1": {"Vzz_1e21_V_per_m2": 13.7, "asymmetry": 0.33, "Vzz_axis": "towards a neighbouring S", "isotope": "17O", "quadrupole_coupling_size_MHz": 8.45, "highest_NQR_line_MHz": 2.48}, "O2": {"Vzz_1e21_V_per_m2": 13.7, "asymmetry": 0.04, "Vzz_axis": "towards a neighbouring S", "isotope": "17O", "quadrupole_coupling_size_MHz": 8.46, "highest_NQR_line_MHz": 2.54}, "O3": {"Vzz_1e21_V_per_m2": 11.1, "asymmetry": 0.2, "Vzz_axis": "towards a neighbouring H", "isotope": "17O", "quadrupole_coupling_size_MHz": 6.89, "highest_NQR_line_MHz": 2.05}, "O4": {"Vzz_1e21_V_per_m2": 13.1, "asymmetry": 0.08, "Vzz_axis": "towards a neighbouring S", "isotope": "17O", "quadrupole_coupling_size_MHz": 8.12, "highest_NQR_line_MHz": 2.43}, "O5": {"Vzz_1e21_V_per_m2": 13.5, "asymmetry": 0.19, "Vzz_axis": "towards a neighbouring S", "isotope": "17O", "quadrupole_coupling_size_MHz": 8.38, "highest_NQR_line_MHz": 2.5}}}, "ground_state": {"method": "r²SCAN", "program": "dft", "energy_above_hull_meV_per_atom": 0, "magnetic_order": "antiferromagnetic", "kind_of_order_is_decided_in_this_method": false}, "notes_on_the_results": {"notes": ["By Löwdin's projections, O1's p orbital along the axis of Vzz holds 1.44 electrons, and the two across it 1.78 each on average; O2's p orbital along the axis of Vzz holds 1.44 electrons, and the two across it 1.78 each on average; O5's p orbital along the axis of Vzz holds 1.44 electrons, and the two across it 1.78 each on average. These counts move charge from anions to cations, so they compare only between sites with like neighbours, and to about 0.03 electron. In our tests such counts followed large changes of a gradient, but not always those of about 10%.", "Where the asymmetry is near 1, Vzz's sign and axis say little.", "The remaining notes are on the crystal's structure and ground state.", "The magnetic order is undecided, since the lowest states are too close to rank with confidence."]}, "run_times": {"this_property": ["r²SCAN single point with electric field gradients (32 atoms, 108 k-points, spin-polarised): 1.7 min on 16 vCPUs (AMD EPYC).", "r²SCAN single point (32 atoms, 108 k-points, spin-polarised): 2.1 min on 16 vCPUs (AMD EPYC).", "Together these used 60 vCPU-minutes."]}}